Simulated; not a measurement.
{"formula": "BaAgAlSn2", "space_group": "I-4m2", "property": "orbital make-up of the electronic states", "method": {"name": "r²SCAN, with Löwdin's projections of the states", "program": "our DFT code", "known_error": "In our tests on 61 crystals, our DFT code and VASP agreed within 0.05 eV on a centre and 1 point on a share nine times in ten, but another choice of orbitals often changes a share by 10 to 60% of itself, and typically moves a centre by 0.1 eV, or by 0.3 for an early metal's d and 0.7 for a metal's p."}, "notes": ["Our DFT code projects the states on free atoms' orbitals, made orthogonal by Löwdin's method, and our own script averages over energy, so counts and shares are approximate.", "A shell's centre is the mean energy of the middle 80% of its filled states, over all its element's atoms, and its marks are the means around their 10% and 90% points. Its count includes its share of the bonds, so a formally empty shell has one too.", "Energies are from the Fermi level, and states are counted down to −12 eV, or −17 for Ba 5p, Al 3p, Sn 5s and Sn 5p. A shell may have gaps between its marks, so its centre is a mean and needn't be a level. Weight in a distant band can pull a mark far out, and the centre too.", "Densities of states are of both spins, and are converged to about 5%, except beside narrow peaks and in dips. Those at the Fermi level are averaged over about 0.1 eV, so beside a steep edge they take in its tail.", "The rest of the states lies in shells that aren't named, such as most elements' outer s, or in no orbital, as between the atoms. Most metals' empty p shells aren't projected on, so their neighbours' counts and shares take in part of that weight.", "The empty d shell of Ba is projected on for the shares, and not for the counts.", "The d shell of Ba is wide enough to take in part of the neighbours' states, so its weight at the Fermi level can be too high.", "These states are calculated without spin–orbit coupling, which would split Ba 5p and Sn 5p."], "values": {"filled_shells": {"Ba 5p": {"electrons_per_atom": 6.0, "centre_eV": -14.22, "lower_mark_eV": -14.3, "upper_mark_eV": -13.8}, "Ag 4d": {"electrons_per_atom": 9.8, "centre_eV": -5.21, "lower_mark_eV": -5.8, "upper_mark_eV": -4.2}, "Al 3p": {"electrons_per_atom": 2.2, "centre_eV": -3.96, "lower_mark_eV": -8.7, "upper_mark_eV": -1.2}, "Sn 5s": {"electrons_per_atom": 1.4, "centre_eV": -7.94, "lower_mark_eV": -9.5, "upper_mark_eV": -3.2}, "Sn 5p": {"electrons_per_atom": 3.3, "centre_eV": -2.92, "lower_mark_eV": -6.5, "upper_mark_eV": -0.8}}, "states_at_the_fermi_level_per_eV_per_atom": 0.22, "mean_states_per_eV_per_atom_in_ranges_from_the_fermi_level": {"−1.5 to 0 eV": 0.36, "−0.3 to 0 eV": 0.26, "0 to 0.3 eV": 0.23, "0 to 1.5 eV": 0.4}, "shares_at_the_fermi_level_percent": {"Sn 5p": 43, "Ba 5d": 16, "Al 3p": 10, "Sn 5s": 5, "Ag 4d": 4, "the rest": 22}, "states_at_the_fermi_level_per_eV_per_atom_of_its_element": {"Ba 5d": 0.18, "Ag 4d": 0.043, "Al 3p": 0.11, "Sn 5s": 0.03, "Sn 5p": 0.24}}, "structure": {"cell": {"a": 4.845, "c": 11.555}, "sites": [["Ba", "2a", 0, 0, 0], ["Ag", "2c", 0, 0.5, 0.25], ["Al", "2d", 0, 0.5, 0.75], ["Sn", "4e", 0, 0, 0.3749]], "relaxed_in": "r²SCAN", "starting_structure": "a calculated one from the Alexandria database"}, "ground_state": {"method": "r²SCAN", "program": "our DFT code", "energy_above_hull_meV_per_atom": 43, "magnetic_order": "none"}, "notes_on_the_results": {"notes": ["Within 1.5 eV of the Fermi level the density of states, per eV and atom and averaged over about 0.1 eV, is highest (0.67) at +0.50 eV. Within 1.5 eV of the Fermi level it is lowest (0.18) at +0.05 eV."]}, "run_times": {"this_property": ["Our DFT code, r²SCAN single point with density of states, 2 runs (5 atoms, 8×8×8 k-mesh, 15×15×15 k-mesh for the density of states): 55 to 57 s each on 4 vCPUs (AMD EPYC).", "Of these, the runs added for the analysis of the shells (methods run: r²SCAN) used 3.8 vCPU-minutes.", "Of these, the runs added for the analysis of the Fermi level (methods run: r²SCAN) used 3.7 vCPU-minutes.", "A calculation may also rest on runs that weren't added for it."]}}